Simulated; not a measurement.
{"title": "Selective deposition: binding and first reactions of PCl₃ [phosphorus trichloride] on amorphous SiO₂ with 4.1 OH per nm²", "notation": "A star marks what is bound to the surface.", "series": [{"series": "Selective deposition: PCl₃ [phosphorus trichloride] on each surface", "what_changes": "the surface"}, {"series": "Selective deposition: each precursor on amorphous SiO₂ with 4.1 OH per nm²", "what_changes": "the precursor"}], "method": {"slab": "The slab was cut from a glass that the learned potential PET-MAD-S 1.6 quenched from the melt, and that r²SCAN+rVV10 relaxed to zero stress. Its lower part is held, and the cut bonds there are capped with H or OH. That potential chose which silanols to condense, and annealed the top, and r²SCAN+rVV10 then chose among several forms. For this record DFT relaxed all but the 34 held atoms of the slab's 101 (Si₂₉H₁₂O₆₀), in a periodic cell of 12.05 by 12.04 Å at 91° (1.45 nm²) that is 27.5 Å high.", "dft": "Plane-wave PAW DFT, with a cutoff of 540 eV (around which the plane waves fade out), the Γ point alone, Gaussian smearing of 0.01 eV and a dipole correction. Each gas is one molecule in a box, at the same cutoff. Structures were converged on r²SCAN+rVV10's own forces, to 0.03 eV/Å unless a doubt says otherwise, by our optimiser, in which a learned potential only chooses the next point. Each energy is then a single point with a search for lower electronic states, magnetic ones included. The values in HSE06-D3(BJ), optB88-vdW, rev-vdW-DF2 and ωB97M-V are such single points on r²SCAN+rVV10's structures, and not those methods' own minima or saddles.", "search_for_poses": "Poses of the whole molecule were proposed by the learned potential PET-MAD-S 1.6.0 and another learned potential, from 208 starts and by brief heating. DFT relaxed 6 of the lowest. The bound state is the lowest that stayed whole, of those and of the reactions' own starts, and a lower one may exist.", "search_for_reactions": "The sorts of reaction were chosen by rule, from the molecule's groups and the face's sites. Each was searched with the potential PET-MAD (PET-MAD-S 1.6, learned from r²SCAN without spin), with D3(BJ) added, from many docked starts at a few sites of each kind and from the lowest poses, by climbing from half-made bonds and by driving them. A second search with a learned potential proposed further paths. DFT followed the likeliest paths of the likeliest sorts, going by their tops and by how firmly their products are held. A product is its own path's, and a lower one may lie at another site. A saddle has a negative curvature in DFT, and was followed down on both sides. No barrier was searched for between the gas, the bound state and a path's own start. A lower path, or another reaction altogether, may exist.", "warnings": "The optimiser's points go through the program's interface for dynamics, which can warn of a trajectory's energy whenever the search jumps to an unrelated structure. A real change of electronic state at a given structure shows against its single point, and is then listed as a doubt.", "states": "All of these are r²SCAN+rVV10's, unless a key names another method. An atom's number is its place in the cell, and a bonded neighbour is any atom within about 1.3 times the sum of the covalent radii, which at a saddle can be a mere contact. Energies count from the surface before the step, with any arriving gas far away. An imaginary wavenumber is from DFT's curvature along a direction that the optimiser's model gave, so its size is a lower limit. A slab's gap and edges are those of the whole thin slab at its k-points, surface states and underside included, so they aren't the material's own. Where a molecule has no bound empty level, its LUMO is a state of its box. The dipole is the whole cell's, and is positive where its positive end is on top. Lists of vibrations hold the other atoms still, and so can give a smaller imaginary one. Positions are those of the molecule and the atoms that hold it, with the vacuum along +z."}, "known_errors": ["This method's transition states missed our check against measurements: r²SCAN+rVV10 put 18 of 19, mostly of small molecules on silicon and metals, lower against the gas than experiments do, and was off by 0.38 eV on average (76% of their mean size, or 3.7 decades in a rate at 250 °C), and rev-vdW-DF2 by 0.30 eV (59%). A second check judged r²SCAN+rVV10's mean errors by pass marks that we fixed beforehand. Its measurements are mostly of small molecules, and its desorptions mostly of weakly bound ones, near 200 K. The 55 free-energy barriers to desorption from metals were 22% off, mostly too high, which passes, but is no better than guessing one value for all (rev-vdW-DF2 was 30% off, mostly too low, and misses). Without Au and Ag r²SCAN+rVV10's error is 32%, which would miss. The 31 on bare oxides and graphite were 18% off, which passes (rev-vdW-DF2 was 29% off, and misses). The 20 prefactors of desorption were 1.5 decades off, mostly too high, which only just passes, but is no better than guessing one value for all. The 16 free-energy barriers to a first reaction on metals were 26% off, mostly too low, which misses (rev-vdW-DF2 was 26% off, mostly too low, and misses). The 14 free-energy barriers to a layer's decomposition on metals were 51% off, mostly too high, which misses, and is no better than guessing one value for all (rev-vdW-DF2 was 50% off, and misses). The worst was four times too high, in a perfect layer that left its fragments no free site, and 3 more layers gave no value. The 10 chances that a precursor reacts at a collision were 4.2 decades off, too high in 8, which misses, and is no better than guessing one value for all (rev-vdW-DF2 was 4.0 decades off, too high in 8, and misses). About half of those references are our estimates from the dose that saturates a face, whereas the calculation is for its best site. The 12 chances that H₂ or CH₄ reacts at a collision with a metal were 1.6 decades off, too high in 12, which passes (rev-vdW-DF2 was 1.0 decades off, too high in 10, and passes). The 43 full layers' densities were 27% off, which misses. On metals the outcome was right for 42 of 43 molecules that react on heating, and 18 of 27 that leave whole, which misses. Another 5 of its slowest cases hadn't ended. No rate was checked for a precursor of Mo, Ru or Hf, on a native oxide, or for any precursor on a layer.", "In r²SCAN+rVV10, 39 bound states moved by 0.02 eV on average (1% of the binding), and by 0.2 eV at most. The tops of 34 fastest reactions moved by 0.11 eV (11% of the barrier): four were lower by 0.1 to 0.5 eV, and three were higher, the worst by 0.8 and 1.2 eV. Once a slower reaction's top fell by 0.5 eV, which made it the fastest. Both searches share their potentials and their rules for sites, so they can miss the same path.", "Outside the rates, energies are electronic ones, extrapolated to no smearing, with no zero-point, thermal or entropy terms and no spin–orbit coupling. They hold for this slab and coverage, and the slab's size wasn't varied for this case.", "The face is one ideal slab, without steps, defects or impurities other than any that its description names, and it carries one such molecule in each cell.", "These are calculated steps on ideal slabs, and no forecast of whether or where a film grows, even where the methods agree. A rule that we built on such steps called 22 of 50 published cases of selective deposition rightly (44%), where always saying “no selectivity” gets 25.", "The SiO₂ slab isn't in its lowest form. The values here count from the slab as it was prepared, unless they say otherwise."], "doubts": ["This is one patch of 1.5 nm² of one glass, whose sites differ from each other and from other patches'. It has strained small rings, and hollows about 5 Å deep."], "binding": {"value": {"quantity": "adsorption energy, which is negative where it binds. With its sign turned it's the barrier to desorption, if none lies in the way of adsorption", "eV": {"r²SCAN+rVV10": -0.63, "HSE06-D3(BJ)": -0.75, "optB88-vdW": -0.82, "rev-vdW-DF2": -0.58, "ωB97M-V": -0.67}, "agreement": "The slab's 5 methods with dispersion agree on the sign, and span 0.24 eV, or 38% of r²SCAN+rVV10's value."}, "relaxed_poses_above_the_lowest_in_r²SCAN+rVV10_eV": "0.00, 0.02, 0.02, 0.03, 0.03, 0.05. These are the relaxations' own energies, before any search for a lower magnetic state.", "held_by": "no bond or hydrogen bond, going by distances", "shortest_distances_Å": {"its Cl to the face's H": 2.61}, "states": {"the surface alone": {"bonded_neighbours_Å": {"O98": "H99 0.98, Si74 1.59", "H101": "O100 0.96"}, "bader_charges_e": {"O98": -1.49, "H101": 0.62}, "gap_eV": {"r²SCAN+rVV10": 6.22, "HSE06-D3(BJ)": 7.34}, "band_edges_from_the_vacuum_eV": {"r²SCAN+rVV10": {"highest_filled": -8.15, "lowest_empty": -1.93}, "HSE06-D3(BJ)": {"highest_filled": -9.09, "lowest_empty": -1.75}}, "dipole_e_Å": -0.49}, "the free molecule": {"bonded_neighbours_Å": {"P102": "Cl104 2.06, Cl105 2.06, Cl103 2.06", "Cl103": "P102 2.06", "Cl105": "P102 2.06"}, "bader_charges_e": {"P102": 1.64, "Cl103": -0.55, "Cl105": -0.55}, "homo_lumo_gap_eV": {"r²SCAN+rVV10": 5.21, "HSE06-D3(BJ)": 6.04}}, "the bound molecule": {"bonded_neighbours_Å": {"O98": "H99 0.98, Si74 1.60", "H101": "O100 0.96", "P102": "Cl104 2.05, Cl103 2.05, Cl105 2.10", "Cl103": "P102 2.05", "Cl105": "P102 2.10"}, "bader_charges_e": {"O98": -1.49, "H101": 0.63, "P102": 1.63, "Cl103": -0.54, "Cl105": -0.54, "sum over the atoms from the gas": 0.02}, "gap_eV": {"r²SCAN+rVV10": 4.99, "HSE06-D3(BJ)": 5.88}, "dipole_e_Å": -0.45}}, "vibrations": {"method": "r²SCAN+rVV10, harmonic, with imaginary wavenumbers written as negative", "moving_atoms": "Cl3P", "zero_point_energy_less_the_reactants_eV": 0.01, "wavenumbers_per_cm": [505, 487, 443, 253, 187, 182, 62, 56, 40, 37, 31, 26]}, "positions_Å": "Si74 7.37 1.87 14.87; O98 7.19 2.80 16.16; H99 7.51 3.72 16.06; O100 -0.93 5.30 15.83; H101 -0.14 4.77 15.99; P102 4.13 4.19 16.04; Cl103 3.31 2.44 15.36; Cl104 4.70 5.06 14.28; Cl105 2.38 5.27 16.44"}, "reactions": [{"sort": "exchange of its Cl with the face's O–H", "equation": "O–H* + PCl₃ → O–PCl₂* + HCl", "reacting_bonds": {"where_the_path's_search_began": "at an OH bonded to one Si, whose proton is passed on by an OH bonded to one Si", "bonds_to_form": ["H97–Cl103", "P102–O98", "H99–O96"], "bonds_to_break": ["O96–H97", "P102–Cl103", "O98–H99"]}, "outcome": "One saddle was found on the path.", "clusters": "A value “on a cluster” is the slab's in ωB97M-V, plus the named method's less ωB97M-V's on H8Cl3O2PSi2, which is cut from each structure around the reacting atoms, with H on its 6 cut bonds. A gas is its own cluster. Those runs are the DFT code's, all-electron and scalar-relativistic, with the functionals in x2c-TZVPPall with added diffuse functions, and with no counterpoise correction. CCSD(T) is on restricted Hartree–Fock orbitals, with a frozen core and frozen natural orbitals, in x2c-TZVPPall, and MP2 adds the step to x2c-QZVPPall with diffuse functions, without extrapolating. Whatever the cluster leaves out, such as most of a molecule's binding by dispersion, stays the hybrid's. As a test of the cut, the change from r²SCAN+rVV10 to ωB97M-V in the barrier differs by 0.03 eV between cluster and slab, or 2% of that value.", "values": [{"quantity": "barrier, from the bound molecule to the highest saddle", "eV": {"r²SCAN+rVV10": 1.42, "HSE06-D3(BJ)": 1.64, "optB88-vdW": 1.42, "rev-vdW-DF2": 1.31, "ωB97M-V": 1.61}, "agreement": "The slab's 5 methods with dispersion span 0.33 eV, or 23% of r²SCAN+rVV10's value."}, {"quantity": "energy of the highest saddle, from the reactants apart", "eV": {"r²SCAN+rVV10": 0.79, "CCSD(T) on a cluster": 1.02, "HSE06-D3(BJ)": 0.89, "optB88-vdW": 0.6, "rev-vdW-DF2": 0.73, "ωB97M-V": 0.94}, "agreement": "The slab's 5 methods with dispersion agree on the sign, and span 0.34 eV, or 43% of r²SCAN+rVV10's value."}, {"quantity": "reaction energy with all the products on the surface, from the reactants apart", "eV": {"r²SCAN+rVV10": -0.48, "CCSD(T) on a cluster": -0.53, "HSE06-D3(BJ)": -0.49, "optB88-vdW": -0.51, "rev-vdW-DF2": -0.36, "ωB97M-V": -0.52}, "agreement": "The slab's 5 methods with dispersion agree on the sign, and span 0.16 eV, or 33% of r²SCAN+rVV10's value."}, {"quantity": "reaction energy with the by-product in the gas, from the reactants apart", "eV": {"r²SCAN+rVV10": -0.09, "CCSD(T) on a cluster": -0.23, "HSE06-D3(BJ)": -0.13, "optB88-vdW": -0.13, "rev-vdW-DF2": -0.04, "ωB97M-V": -0.2}, "agreement": "The slab's 5 methods with dispersion agree on the sign, and span 0.16 eV, about a value near zero."}, {"quantity": "desorption energy of the by-product, which includes the surface's relaxation afterwards, with no barrier searched for", "eV": {"r²SCAN+rVV10": 0.39, "CCSD(T) on a cluster": 0.3, "HSE06-D3(BJ)": 0.36, "optB88-vdW": 0.38, "rev-vdW-DF2": 0.32, "ωB97M-V": 0.32}, "agreement": "The slab's 5 methods with dispersion agree on the sign, and span 0.07 eV, or 18% of r²SCAN+rVV10's value."}], "states": [{"state": "the path's start", "is": "a minimum", "energy_eV": -0.31, "lengths_Å": {"H97–Cl103": 3.01, "P102–O98": 3.8, "H99–O96": 1.68, "O96–H97": 0.97, "P102–Cl103": 2.1, "O98–H99": 0.98}, "bonded_neighbours_Å": {"O96": "H97 0.97, Si72 1.63", "H97": "O96 0.97", "O98": "H99 0.98, Si74 1.60", "H99": "O98 0.98", "P102": "Cl104 2.04, Cl105 2.04, Cl103 2.10", "Cl103": "P102 2.10"}, "bader_charges_e": {"O96": -1.46, "H97": 0.64, "O98": -1.49, "H99": 0.66, "P102": 1.63, "Cl103": -0.53, "sum over the atoms from the gas": 0.02}, "gap_eV": {"r²SCAN+rVV10": 4.84, "HSE06-D3(BJ)": 5.69}, "dipole_e_Å": -0.27}, {"state": "the saddle", "is": "a saddle", "energy_eV": 0.79, "lengths_Å": {"H97–Cl103": 2.66, "P102–O98": 2.47, "H99–O96": 1.58, "O96–H97": 0.97, "P102–Cl103": 2.37, "O98–H99": 1.0}, "angles_deg": {"O96–H97–Cl103": 123, "P102–Cl103–H97": 108, "Cl103–P102–O98": 75, "H99–O98–P102": 110, "H97–O96–H99": 101, "O98–H99–O96": 169}, "imaginary_wavenumber_per_cm": 162, "bonded_neighbours_Å": {"O96": "H97 0.97, Si72 1.63", "H97": "O96 0.97", "O98": "H99 1.00, Si74 1.62", "H99": "O98 1.00", "P102": "Cl105 2.02, Cl104 2.10, Cl103 2.37", "Cl103": "P102 2.37"}, "bader_charges_e": {"O96": -1.47, "H97": 0.65, "O98": -1.46, "H99": 0.67, "P102": 1.51, "Cl103": -0.54}, "gap_eV": {"r²SCAN+rVV10": 2.44, "HSE06-D3(BJ)": 3.24}, "dipole_e_Å": -0.5}, {"state": "the path's end", "is": "a minimum", "energy_eV": -0.48, "lengths_Å": {"H97–Cl103": 1.33, "P102–O98": 1.63, "H99–O96": 0.97, "O96–H97": 1.71, "P102–Cl103": 3.52, "O98–H99": 1.83}, "bonded_neighbours_Å": {"O96": "H99 0.97, Si72 1.63", "H97": "Cl103 1.33", "O98": "P102 1.63, Si74 1.65", "H99": "O96 0.97", "P102": "O98 1.63, Cl104 2.07, Cl105 2.07", "Cl103": "H97 1.33"}, "bader_charges_e": {"O96": -1.45, "H97": 0.41, "O98": -1.62, "H99": 0.64, "P102": 1.89, "Cl103": -0.43}, "gap_eV": {"r²SCAN+rVV10": 5.31, "HSE06-D3(BJ)": 6.13}, "dipole_e_Å": -0.62}, {"state": "the surface after the step", "is": "a minimum", "lengths_Å": {"P102–O98": 1.63, "H99–O96": 0.96, "O98–H99": 1.81}, "bonded_neighbours_Å": {"O96": "H99 0.96, Si72 1.62", "O98": "P102 1.63, Si74 1.65", "H99": "O96 0.96", "P102": "O98 1.63, Cl104 2.06, Cl105 2.07"}, "bader_charges_e": {"O96": -1.48, "O98": -1.61, "H99": 0.64, "P102": 1.9}, "gap_eV": {"r²SCAN+rVV10": 5.37, "HSE06-D3(BJ)": 6.22}, "band_edges_from_the_vacuum_eV": {"r²SCAN+rVV10": {"highest_filled": -7.52, "lowest_empty": -2.15}, "HSE06-D3(BJ)": {"highest_filled": -8.08, "lowest_empty": -1.86}}, "dipole_e_Å": -0.61}, {"state": "the leaving gas", "is": "a molecule of HCl", "lengths_Å": {"H97–Cl103": 1.28}, "bonded_neighbours_Å": {"H97": "Cl103 1.28", "Cl103": "H97 1.28"}, "bader_charges_e": {"H97": 0.29, "Cl103": -0.29}, "homo_lumo_gap_eV": {"r²SCAN+rVV10": 7.78, "HSE06-D3(BJ)": 8.29}}], "vibrations_at_its_top": {"method": "r²SCAN+rVV10, harmonic, with imaginary wavenumbers written as negative", "moving_atoms": "H2Cl3OP", "zero_point_energy_less_the_reactants_eV": -0.01, "wavenumbers_per_cm": [3886, 3465, 1049, 790, 734, 532, 526, 417, 272, 266, 218, 214, 182, 161, 128, 116, 82, 56, 39, 21, -137]}, "positions_Å": {"the saddle": "Si72 8.25 6.43 14.72; Si74 7.37 1.84 14.82; O96 8.37 5.06 15.60; H97 9.25 4.90 15.99; O98 7.27 2.80 16.13; H99 7.61 3.72 15.99; P102 7.68 2.10 18.47; Cl103 9.76 2.92 17.69; Cl104 5.59 2.03 18.30; Cl105 8.07 0.18 17.93", "the surface after the step": "Si72 8.26 6.42 14.71; Si74 7.40 1.79 14.82; O96 8.49 5.06 15.56; O98 7.22 2.75 16.15; H99 7.79 4.42 15.73; P102 6.80 2.54 17.71; Cl104 4.80 2.07 17.52; Cl105 7.59 0.66 18.07"}}], "rates": {"about": "Rates are by transition-state theory, from each named method's energies on r²SCAN+rVV10's structures, with a value for each temperature. The spread is the range of the methods' logarithms. rev-vdW-DF2 and optB88-vdW are close kin, so their agreement shows little. Gases are ideal, with their translation, rigid rotation, symmetry number and spin. Calculated vibrations are r²SCAN+rVV10's harmonic ones, of the whole molecule and of the surface's light atoms that it engages. A small imaginary one counts as real, and any under 50 cm⁻¹ is raised to that. Every site is taken to cover 0.2 nm², to match the calculated one, to ignore its neighbours and to trap each molecule that strikes it while it's empty. Desorption follows from that by detailed balance. “At once” marks a constant over kT/h, about 10¹³ s⁻¹, where this theory fails and no spread is given. A reaction's rate is how fast an unreacted site is converted for good, if that were its only reaction. A product can fall back until its by-product leaves, or until a further step uses it up, which is assumed to take a second. Only the time that a site spends unreacted is counted, so a rate can exceed that step's. The rate includes the wait for a molecule, so it can't exceed the collisions, and methods that all reach that limit may still differ on the barrier. Tunnelling, other conformers and a weakly bound molecule's free gliding are left out, so the spread isn't the whole error. These are single steps on an ideal face, and not rates of growth.", "celsius": [150, 250, 350, 450], "gas_pressure_Pa": 10, "log10_collisions_with_a_site_per_second": [4.3, 4.3, 4.3, 4.2], "the_whole_molecule": {"vibrations": "calculated", "entropy_of_adsorption_J_per_mol_K_at_250_C_and_1_bar": -150, "desorption": {"log10_prefactor_per_second_at_250_C": 15.9, "arrhenius_activation_energy_eV_at_250_C": {"r²SCAN+rVV10": 0.52, "rev-vdW-DF2": 0.47, "optB88-vdW": 0.71, "HSE06-D3(BJ)": 0.64, "ωB97M-V": 0.56}, "log10_rate_constant_per_second": {"r²SCAN+rVV10": [9.7, 10.9, 11.7, 12.3], "rev-vdW-DF2": [10.3, 11.4, 12.1, 12.6], "optB88-vdW": [7.5, 9.1, 10.2, 10.9], "HSE06-D3(BJ)": [8.3, 9.8, 10.7, 11.4], "ωB97M-V": [9.2, 10.5, 11.4, 12.0], "spread": [2.8, 2.3, 1.9, 1.7]}}, "log10_share_of_sites_taken_if_it_did_not_react": {"r²SCAN+rVV10": [-5.4, -6.7, -7.5, -8.0], "rev-vdW-DF2": [-6.0, -7.1, -7.9, -8.4], "optB88-vdW": [-3.1, -4.8, -5.9, -6.7], "HSE06-D3(BJ)": [-4.0, -5.5, -6.5, -7.2], "ωB97M-V": [-4.9, -6.2, -7.1, -7.7], "spread": [2.9, 2.3, 2.0, 1.7]}}, "reactions": [{"equation": "O–H* + PCl₃ → O–PCl₂* + HCl", "vibrations": "calculated", "over_its_transition_state_from_the_bound_molecule": {"log10_prefactor_per_second_at_250_C": 12.3, "arrhenius_activation_energy_eV_at_250_C": {"r²SCAN+rVV10": 1.41, "rev-vdW-DF2": 1.3, "optB88-vdW": 1.41, "HSE06-D3(BJ)": 1.63, "ωB97M-V": 1.6}, "log10_rate_constant_per_second": {"r²SCAN+rVV10": [-4.5, -1.3, 0.9, 2.5], "rev-vdW-DF2": [-3.2, -0.3, 1.8, 3.2], "optB88-vdW": [-4.5, -1.3, 0.9, 2.5], "HSE06-D3(BJ)": [-7.1, -3.4, -0.9, 1.0], "ωB97M-V": [-6.8, -3.1, -0.7, 1.1], "spread": [3.9, 3.1, 2.7, 2.2]}}, "log10_reverse_rate_constant_per_second": {"r²SCAN+rVV10": [-3.5, -0.5, 1.6, 3.1], "rev-vdW-DF2": [-1.4, 1.3, 3.1, 4.4], "optB88-vdW": [-1.6, 1.1, 2.9, 4.2], "HSE06-D3(BJ)": [-4.8, -1.5, 0.8, 2.4], "ωB97M-V": [-5.8, -2.3, 0.1, 1.8], "spread": [4.4, 3.6, 3.0, 2.6]}, "desorption_of_its_by_product": {"log10_prefactor_per_second_at_250_C": 15.2, "arrhenius_activation_energy_eV_at_250_C": {"r²SCAN+rVV10": 0.31, "rev-vdW-DF2": 0.24, "optB88-vdW": 0.3, "HSE06-D3(BJ)": 0.28, "ωB97M-V": 0.24}, "log10_rate_constant_per_second": {"r²SCAN+rVV10": [11.5, 12.2, 12.7, 13.0], "rev-vdW-DF2": [12.3, 12.9, "at once", "at once"], "optB88-vdW": [11.6, 12.3, 12.8, 13.1], "HSE06-D3(BJ)": [11.8, 12.5, 12.9, "at once"], "ωB97M-V": [12.3, 12.9, "at once", "at once"], "spread": [0.8, 0.7, null, null]}}, "log10_chance_that_a_colliding_molecule_reacts_before_it_leaves": {"r²SCAN+rVV10": [-14.3, -12.3, -10.8, -9.8], "rev-vdW-DF2": [-13.5, -11.7, -10.4, -9.4], "optB88-vdW": [-11.9, -10.4, -9.3, -8.4], "HSE06-D3(BJ)": [-15.4, -13.2, -11.6, -10.5], "ωB97M-V": [-16.0, -13.7, -12.0, -10.8], "spread": [4.1, 3.3, 2.7, 2.4]}, "log10_rate_per_site_per_second": {"r²SCAN+rVV10": [-9.9, -8.0, -6.6, -5.6], "rev-vdW-DF2": [-9.2, -7.4, -6.1, -5.2], "optB88-vdW": [-7.6, -6.1, -5.0, -4.2], "HSE06-D3(BJ)": [-11.0, -8.9, -7.4, -6.2], "ωB97M-V": [-11.7, -9.4, -7.8, -6.6], "spread": [4.1, 3.3, 2.8, 2.4]}}]}, "run_times": ["placing of the adsorbate's starts, by geometry alone: 5 s on 4 vCPUs (AMD EPYC).", "relaxations with a learned potential, and not DFT, 2 runs (105 atoms): 2 to 22 s each on one shared H100.", "anneals by molecular dynamics, and relaxations with a learned potential, and not DFT, 2 runs (103 to 105 atoms): 26 to 73 s each on one shared H100.", "search for poses with the learned potential PET-MAD-S 1.6.0 and D3 (105 atoms): 1,627 s on 16 vCPUs (AMD EPYC).", "r²SCAN+rVV10 relaxation, with the learned potential PET-MAD choosing the steps, 11 runs (101 to 105 atoms): 39 to 303 s each on 16 vCPUs (AMD EPYC, Intel Xeon).", "r²SCAN+rVV10 single point, with a search for lower electronic states, 9 runs (101 to 105 atoms): 39 to 129 s each on 16 vCPUs (AMD EPYC, Intel Xeon).", "r²SCAN+rVV10 relaxation of a molecule in the DFT code, with the learned potential PET-MAD choosing the steps, 2 runs (2 to 4 atoms): 22 to 26 s each on 8 vCPUs (AMD EPYC, Intel Xeon).", "r²SCAN+rVV10 single point of a molecule in the DFT code, with a search for lower electronic states, 2 runs (2 to 4 atoms): 18 to 36 s each on 8 vCPUs (AMD EPYC, Intel Xeon).", "search for the step's paths with the learned potential PET-MAD and D3(BJ) (105 atoms): 3,320 s on 16 vCPUs (AMD EPYC).", "first guesses at the step's saddles with the learned potential PET-MAD and D3(BJ) (105 atoms): 496 s on 16 vCPUs (AMD EPYC).", "searches for saddles and their ends with a learned potential, and not DFT, 3 runs (105 atoms): 49 to 409 s each on one shared H100.", "turning groups about their bonds, with no energies: 2 s on 4 vCPUs (AMD EPYC).", "checks of the proposed structures with the learned potential PET-MAD and D3(BJ) (105 atoms): 513 s on 8 vCPUs (Intel Xeon).", "r²SCAN+rVV10 search for saddles and their ends in the DFT code, with the learned potential PET-MAD choosing the steps (105 atoms): 1,066 s on 32 vCPUs (Intel Xeon).", "rev-vdW-DF2 single point of a molecule in the DFT code, with a search for lower electronic states, 2 runs (2 to 4 atoms): 37 to 38 s each on 8 vCPUs (Intel Xeon).", "optB88-vdW single point of a molecule in the DFT code, with a search for lower electronic states, 2 runs (2 to 4 atoms): 29 to 37 s each on 8 vCPUs (Intel Xeon).", "HSE06-D3(BJ) single point of a molecule in the DFT code, with a search for lower electronic states, 2 runs (2 to 4 atoms): 29 to 39 s each on 8 vCPUs (Intel Xeon).", "ωB97M-V single point of a molecule in the DFT code, with a search for lower electronic states, 2 runs (2 to 4 atoms): 102 to 125 s each on 8 vCPUs (Intel Xeon).", "rev-vdW-DF2 single point, with a search for lower electronic states, 2 runs (101 to 105 atoms): 26 to 35 s each on 16 vCPUs (AMD EPYC).", "optB88-vdW single point, with a search for lower electronic states, 2 runs (101 to 105 atoms): 44 to 69 s each on 16 vCPUs (AMD EPYC, Intel Xeon).", "HSE06-D3(BJ) single point, with a search for lower electronic states (101 atoms): 13 s on one H200.", "ωB97M-V single point, with a search for lower electronic states (101 atoms): 24 s on one H200.", "rev-vdW-DF2 single points on 4 structures in the DFT code, with a search for lower electronic states (105 atoms): 530 s on 16 vCPUs (Intel Xeon).", "optB88-vdW single points on 4 structures in the DFT code, with a search for lower electronic states (105 atoms): 346 s on 16 vCPUs (Intel Xeon).", "HSE06-D3(BJ) single points on 4 structures in the DFT code, with a search for lower electronic states (105 atoms): 896 s on 16 vCPUs (Intel Xeon).", "ωB97M-V single points on 4 structures in the DFT code, with a search for lower electronic states (105 atoms): 4,347 s on 16 vCPUs (Intel Xeon).", "r²SCAN+rVV10 force constants by finite differences in the DFT code, 6 runs (101 to 105 atoms): 151 to 480 s each on 16 vCPUs (AMD EPYC).", "r²SCAN+rVV10 force constants by finite differences in the DFT code, 2 runs (2 to 4 atoms): 99 to 402 s each on 8 vCPUs (Intel Xeon).", "HSE06-D3(BJ) single point, with a search for lower electronic states (105 atoms): 174 s on 16 vCPUs (AMD EPYC).", "ωB97M-V single point, with a search for lower electronic states (105 atoms): 871 s on 16 vCPUs (Intel Xeon).", "single points of a molecule or a capped cluster in HSE06-D3(BJ), ωB97M-V, r²SCAN+rVV10, in a triple-zeta basis, in the DFT code, 7 runs (2 to 16 atoms): 7 to 34 s each on 8 vCPUs (Intel Xeon).", "CCSD(T) of a molecule or a capped cluster in a triple-zeta basis, with MP2 in a quadruple-zeta one, in the DFT code, 3 runs (2 to 12 atoms): 8 to 76 s each on 8 vCPUs (Intel Xeon).", "CCSD(T) of a molecule or a capped cluster in a triple-zeta basis, with MP2 in a quadruple-zeta one, in the DFT code, 4 runs (14 to 16 atoms): 36 to 172 s each on 16 vCPUs (AMD EPYC, Intel Xeon)."]}